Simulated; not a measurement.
{"formula": "K6Br5Cl", "space_group": "C2/m", "property": "band gap", "method": {"name": "HSE06, without phonons or spin–orbit coupling, but for the values that name the coupling", "program": "dft"}, "notes": ["The change that spin–orbit coupling makes to the gap is from HSE06 made self-consistent with it."], "values": {"band_gap_eV": 5.76, "gap_type": "direct", "valence_top_at": "Γ", "conduction_bottom_at": "Γ", "least_direct_gap_eV": 5.76, "band_gap_with_spin_orbit_eV": 5.59, "least_direct_gap_with_spin_orbit_eV": 5.59}, "structure": {"cell": {"a": 7.95, "b": 13.768, "c": 7.948, "beta": 109.48}, "sites": [["K", "4i", 0.2567, 0, 0.7462], ["K", "8j", 0.2446, 0.3372, 0.7456], ["Br", "2a", 0, 0, 0], ["Br", "4g", 0, 0.3313, 0], ["Br", "4h", 0, 0.1664, 0.5], ["Cl", "2d", 0, 0.5, 0.5]], "relaxed_in": "r²SCAN+rVV10", "starting_structure": "a calculated one from the Alexandria database"}, "ground_state": {"method": "r²SCAN+rVV10", "program": "dft", "energy_above_hull_meV_per_atom": 2, "band_gap_eV": 5.12, "magnetic_order": "none"}, "notes_on_the_results": {"on_the_method": {"known_error": "In our tests on ten ionic halides to which it gave 4 to 6 eV, HSE06 was 1.1 to 2.6 eV narrower than the measured band gap."}}, "run_times": {"this_property": ["HSE06 single point with band energies, 2 runs (12 atoms): 13 s (12 k-points, bands at 3 k-points) and 14 s (18 k-points, bands at 4 k-points) on 16 vCPUs (AMD EPYC).", "r²SCAN+SOC single point with band energies (12 atoms, 3×3×3 k-mesh, with a search for the band edges over many further k-points): 12 s on 16 vCPUs (AMD EPYC).", "HSE06+SOC single point (12 atoms, 12 k-points): 45 s on 16 vCPUs (AMD EPYC).", "r²SCAN single point, 2 runs (12 atoms): 9 s (3×3×3 k-mesh) and 13 s (96 k-points) on 4 vCPUs (AMD EPYC).", "r²SCAN single point with band energies (12 atoms, 3×3×3 k-mesh, bands at 80 k-points): 16 s on 16 vCPUs (AMD EPYC).", "r²SCAN single point with band energies (12 atoms, 3×3×3 k-mesh, bands at 5 k-points): 6 s on 4 vCPUs (AMD EPYC).", "Together these used 29 vCPU-minutes."]}}